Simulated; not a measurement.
{"formula": "Al7BN8", "space_group": "Cm", "property": "a dopant's or impurity's charge states, levels and formation energy", "of": {"defect": "Zn on Al's site", "site": ["Al", "4b", 0.3422, 0.2447, 0.1726]}, "series": ["Guests on Al's site in Al7BN8 (Cm)", "Zn on Al's site in different crystals"], "results": {"r²SCAN": {"method": {"name": "r²SCAN supercell at one k-point, searched from several starting structures in PBEsol, corrected for its size, and set against HSE06's band edges, with the energies of the states that are stable or nearly so from a larger supercell of 240 atoms", "program": "VASP 6.6.1 for the supercells and the alignment of the band edges, and our DFT code for the host's permittivities, gap in HSE06 and competing phases, with our own scripts for the search, the relaxations and the size correction", "known_error": "As it's run here, 23 levels of single acceptors were 0.20 eV from measured ones on average, or 48% of their mean depth, and mostly too deep. It gave no value for 1 more, which may be the harder ones. The tests of the method as it's run here weren't blind: the calculation, and our rules for which values count, were refined after results on those cases had been seen, though nothing was fitted to them. With earlier builds and no larger supercell, a blind test missed our pass mark on 15 acceptors, whose depths were 0.20 eV from measured ones on average (75% of the mean depth), and mostly too large. Formation energies were checked only for 8 interstitial 3d metals in Si, and were 0.43 eV (16%) from measured ones on average, and mostly too low.", "formation_energies": "They are VASP's, all lowered by 0.07 eV, which is our DFT code's difference from it on single points at a charge of −1, each with its own elements. That is because VASP's PAW files here are lighter."}, "values": {"host_band_gap_in_HSE06_eV": 5.08, "stable_charges": [3, 2, -1], "further_charges_may_be_stable": true, "transition_levels": [{"charges": "+3/+2", "above_valence_band_eV": 0.13, "below_conduction_band_eV": 4.96}, {"charges": "+2/-1", "above_valence_band_eV": 1.19, "below_conduction_band_eV": 3.9}], "formation_energy_with_fermi_level_at_valence_band_top_eV": {"+3": -0.18, "+1": 1.23, "-1": 3.5, "-2": 9.01, "-3": 13.91}, "formation_energy_with_fermi_level_in_mid_gap_eV": 0.96, "growth_for_these_energies": {"favours_the_defect": "most", "chemical_potentials_from_elements_at_0_K_eV": {"Zn": 0.0, "Al": -2.23}, "in_equilibrium_with": ["the phases into which the crystal would decompose, in its place", "N₂ gas at 1000 K and 1 bar", "elemental Zn", "solid AlN from the Materials Project"]}, "unpaired_electrons": {"+3": 0, "+2": 1, "-1": 0}}, "bader_charges": {"method": "Bader's partition of r²SCAN's density in our DFT code, on VASP's structures and spins, in units of e. They are usually much smaller than formal charges.", "by_the_cell's_charge": {"+3": {"guest": 1.11, "atom_that_it_replaces": 2.5, "nearest_neighbours": [{"element": "N", "count": 4, "mean_charge": -1.61, "in_the_perfect_crystal": -2.45}]}, "+2": {"guest": 1.11, "atom_that_it_replaces": 2.5, "nearest_neighbours": [{"element": "N", "count": 4, "mean_charge": -1.76, "in_the_perfect_crystal": -2.45}]}, "−1": {"guest": 1.08, "atom_that_it_replaces": 2.5, "nearest_neighbours": [{"element": "N", "count": 4, "mean_charge": -2.3, "in_the_perfect_crystal": -2.45}]}}}, "second_code": {"method": "Our DFT code repeated the stable states in r²SCAN as single points on VASP's structures and spins, with its own PAW files and its own energies of the elements. It then searched each for a lower electronic state, with the spin free and the atoms held. The structures, the band edges, any change in a larger supercell and any hydrogen-like estimate are taken from the first calculation, so those aren't checked.", "levels_above_valence_band": {"(+3/+2)": {"VASP_eV": 0.13, "dft_eV": 0.15, "difference_as_percent_of_the_gap": 0.5}, "(+2/−1)": {"VASP_eV": 1.19, "dft_eV": 1.2, "difference_as_percent_of_the_gap": 0.3}}, "formation_energy_from_the_elements_in_mid_gap": {"VASP_eV": 3.25, "dft_eV": 3.18, "difference_as_percent": -2.0}, "search_by_charge": {"+3": "It found no state more than 0.05 eV lower.", "+2": "It found no state more than 0.05 eV lower.", "−1": "It found no state more than 0.05 eV lower."}}, "g0w0": {"method": "Our DFT code ran G₀W₀ from r²SCAN, without spin–orbit coupling, on the host's own cell, with a k-mesh of 3×3×3, and on the defect's closed shells, with the supercell's 96 sites and one k-point. A closed shell's quasiparticle gives the level with the atoms held, and our own code corrects that for the cell's size, taking its charge as a point. VASP's energy of the relaxation that follows is added where an electron leaves, and subtracted where one arrives. A level that takes several electrons at once is the mean of its steps. These levels weren't converged in the cell's size or checked against measurements, and a d or f level can depend strongly on the functional from which G₀W₀ starts.", "host's_gap_eV": 5.84, "levels": {"(+3/+2)": {"r²SCAN's_level_as_percent_of_HSE06's_gap": 2, "G₀W₀'s_level_above_its_valence_band_eV": 0.25, "as_percent_of_its_gap": 4, "steps": [{"from_charge": 3, "to_charge": 2, "G₀W₀'s_level_with_the_atoms_held_eV": 1.05, "r²SCAN's_relaxation_energy_eV": 0.87, "change_in_a_larger_supercell_eV": 0.07}]}, "(+2/−1)": {"r²SCAN's_level_as_percent_of_HSE06's_gap": 23, "G₀W₀'s_level_above_its_valence_band_eV": 1.37, "as_percent_of_its_gap": 23, "steps": [{"from_charge": 1, "to_charge": 2, "G₀W₀'s_level_with_the_atoms_held_eV": 0.66, "r²SCAN's_relaxation_energy_eV": 0.74, "change_in_a_larger_supercell_eV": 0.03}, {"from_charge": 1, "to_charge": 0, "G₀W₀'s_level_with_the_atoms_held_eV": 5.47, "r²SCAN's_relaxation_energy_eV": 3.73, "change_in_a_larger_supercell_eV": -0.12}, {"from_charge": -1, "to_charge": 0, "G₀W₀'s_level_with_the_atoms_held_eV": 0.69, "r²SCAN's_relaxation_energy_eV": 0.33, "change_in_a_larger_supercell_eV": 0.02}]}}}}, "HSE06": {"method": {"name": "HSE06 supercell at one k-point, with the atoms relaxed from where r²SCAN left them after a search in PBEsol, and corrected for its size, with r²SCAN's changes of energy in a larger supercell of 240 atoms", "program": "Our DFT code, after the semilocal runs in VASP 6.6.1, with our own scripts for the search, the relaxations and the size correction", "known_error": "As it's run here, 22 levels of single acceptors were 0.12 eV from measured ones on average, or 29% of their mean depth. It gave no value for 2 more, which may be the harder ones. The tests of the method as it's run here weren't blind: the calculation, and our rules for which values count, were refined after results on those cases had been seen, though nothing was fitted to them."}, "values": {"host_band_gap_eV": 5.04, "stable_charges": [3, 2, -1], "further_charges_may_be_stable": true, "transition_levels": [{"charges": "+3/+2", "above_valence_band_eV": 0.01, "below_conduction_band_eV": 5.03}, {"charges": "+2/-1", "above_valence_band_eV": 1.17, "below_conduction_band_eV": 3.87}]}}, "DD-RSH-CAM": {"method": {"name": "DD-RSH-CAM supercell at one k-point, with the atoms relaxed from where r²SCAN left them after a search in PBEsol, and corrected for its size, with r²SCAN's changes of energy in a larger supercell of 240 atoms", "program": "Our DFT code, after the semilocal runs in VASP 6.6.1, with our own scripts for the search, the relaxations and the size correction", "known_error": "As it's run here, 20 levels of single acceptors were 0.53 eV from measured ones on average, or 122% of their mean depth, and mostly too deep. We count that as a miss. It gave no value for 4 more, which may be the harder ones. The tests of the method as it's run here weren't blind: the calculation, and our rules for which values count, were refined after results on those cases had been seen, though nothing was fitted to them."}, "values": {"host_band_gap_eV": 5.89, "stable_charges": [3, 2, -1, -3], "further_charges_may_be_stable": true, "transition_levels": [{"charges": "+3/+2", "above_valence_band_eV": 0.52, "below_conduction_band_eV": 5.38}, {"charges": "+2/-1", "above_valence_band_eV": 1.81, "below_conduction_band_eV": 4.09}, {"charges": "-1/-3", "above_valence_band_eV": 5.66, "below_conduction_band_eV": 0.24}]}}}, "formation_energy_from_the_elements_in_mid_gap": {"about": "The guest comes from its element at 0 K, and any atom that it replaces returns to its own, so no compound limits their chemical potentials. The Fermi level is in the middle of HSE06's gap, and each method has its own lowest charge there. The elements have r²SCAN's structures and magnetic orders in each method, but for weak moments and moves worth under 0.05 eV, and any change that r²SCAN found in a larger supercell is added in each. Unless it's noted otherwise, the r²SCAN and rev-vdW-DF2 values are VASP's, shifted by our DFT code's difference from it on single points in r²SCAN. The HSE06 value comes from the same code and supercells as its levels, with no dispersion forces. The rev-vdW-DF2 value comes from single points in VASP on r²SCAN's structures and spins, at each charge within 0.5 eV of the lowest in r²SCAN. HSE06's and rev-vdW-DF2's formation energies haven't been checked against measurements.", "r²SCAN": {"program": "VASP, shifted towards our DFT code", "charge": -1, "energy_eV": 3.18}, "HSE06": {"program": "our DFT code", "charge": -1, "energy_eV": 3.11, "by_charge_with_fermi_level_at_valence_band_top_eV": {"+3": 2.11, "+2": 2.12, "−1": 5.63}}, "rev-vdW-DF2": {"program": "VASP, shifted towards our DFT code", "charge": -1, "energy_eV": 3.1}, "agreement": {"on_the_sign": "they agree", "spread_eV": 0.08, "spread_as_percent_of_the_mean_size": 3}}, "explaining_quantities": {"about": "These are for the first supercell, and the charges that came out stable, except those whose energy is only an estimate. Each functional relaxes from the last one's structure, and stops once it's predicted to gain under 8 meV more (16 in r²SCAN, after its first step), so distances may be a few hundredths of an Å off its own minimum, or still the last one's. One k-point can split bonds that should be equal, by as much as 6% for a soft centre in a narrow gap, and so a splitting of that size doesn't show a real distortion. A guest's move off its site may be false too. Orbitals are Kohn–Sham ones at the supercell's one k-point, which misses the band edges, and count from that functional's own valence-band top with no correction for the cell's charge, so they aren't transition levels. The nearest atoms needn't all be bonded.", "host_band_edges_on_r²SCAN's_structure_with_the_mean_potentials_aligned": {"r²SCAN": {"valence_band_top_eV": 0.0, "conduction_band_bottom_eV": 4.35}, "HSE06": {"valence_band_top_eV": -0.65, "conduction_band_bottom_eV": 4.43}}, "host_static_permittivity_in_r²SCAN_principal_values": [8.9, 9.5, 9.6], "r²SCAN": {"moments_and_shares": "within VASP's atomic spheres", "nearest_atoms_of_the_replaced_atom_Å": {"N": [1.85, 1.88, 1.93, 1.93]}, "by_charge": {"+3": {"nearest_atoms_Å": {"N": [1.84, 1.88, 2.12, 2.16]}, "guest_off_its_site_Å": 0.32, "largest_move_of_a_host_atom_Å": 1.26, "the_cell's_moment_μB": 0, "highest_filled_orbital": {"eV": -0.27, "percent_on_the_guest": 1}, "lowest_empty_orbital": {"eV": 0.58, "percent_on_the_guest": 8}}, "+2": {"nearest_atoms_Å": {"N": [1.87, 1.9, 2.02, 2.05]}, "guest_off_its_site_Å": 0.28, "largest_move_of_a_host_atom_Å": 1.16, "the_cell's_moment_μB": 1, "highest_filled_orbital": {"eV": 0.18, "percent_on_the_guest": 11}, "lowest_empty_orbital": {"eV": 1.5, "percent_on_the_guest": 14}}, "-1": {"no_atom_moved_in_this_functional": true, "nearest_atoms_Å": {"N": [1.97, 2.01, 2.04, 2.05]}, "guest_off_its_site_Å": 0.04, "largest_move_of_a_host_atom_Å": 0.14, "the_cell's_moment_μB": 0, "highest_filled_orbital": {"eV": 0.39, "percent_on_the_guest": 19}, "lowest_empty_orbital": {"eV": 4.98, "percent_on_the_guest": 2}}}}, "HSE06": {"moments_and_shares": "Hirshfeld's and Voronoi's, in our DFT code", "nearest_atoms_of_the_replaced_atom_Å": {"N": [1.85, 1.88, 1.93, 1.93]}, "by_charge": {"+3": {"nearest_atoms_Å": {"N": [1.84, 1.87, 2.16, 2.18]}, "guest_off_its_site_Å": 0.33, "largest_move_of_a_host_atom_Å": 1.29, "the_cell's_moment_μB": 0, "highest_filled_orbital": {"eV": -0.3, "percent_on_the_guest": 0}, "lowest_empty_orbital": {"eV": 1.68, "percent_on_the_guest": 7}}, "+2": {"nearest_atoms_Å": {"N": [1.87, 1.9, 2.03, 2.05]}, "guest_off_its_site_Å": 0.27, "largest_move_of_a_host_atom_Å": 1.18, "the_cell's_moment_μB": 1, "moment_on_the_guest_μB": 0.09, "highest_filled_orbital": {"eV": 0.12, "percent_on_the_guest": 7}, "lowest_empty_orbital": {"eV": 2.53, "percent_on_the_guest": 10}}, "-1": {"nearest_atoms_Å": {"N": [1.98, 2.02, 2.06, 2.06]}, "guest_off_its_site_Å": 0.03, "largest_move_of_a_host_atom_Å": 0.15, "the_cell's_moment_μB": 0, "highest_filled_orbital": {"eV": 0.27, "percent_on_the_guest": 10}, "lowest_empty_orbital": {"eV": 5.69, "percent_on_the_guest": 1}}}}, "DD-RSH-CAM": {"moments_and_shares": "Hirshfeld's and Voronoi's, in our DFT code", "nearest_atoms_of_the_replaced_atom_Å": {"N": [1.85, 1.88, 1.93, 1.93]}, "by_charge": {"+3": {"nearest_atoms_Å": {"N": [1.84, 1.88, 2.18, 2.2]}, "guest_off_its_site_Å": 0.34, "largest_move_of_a_host_atom_Å": 1.3, "the_cell's_moment_μB": 0, "highest_filled_orbital": {"eV": -0.33, "percent_on_the_guest": 0}, "lowest_empty_orbital": {"eV": 2.79, "percent_on_the_guest": 8}}, "+2": {"nearest_atoms_Å": {"N": [1.88, 1.92, 2.05, 2.07]}, "guest_off_its_site_Å": 0.26, "largest_move_of_a_host_atom_Å": 1.19, "the_cell's_moment_μB": 1, "moment_on_the_guest_μB": 0.07, "highest_filled_orbital": {"eV": 0.03, "percent_on_the_guest": 5}, "lowest_empty_orbital": {"eV": 3.69, "percent_on_the_guest": 10}}, "-1": {"nearest_atoms_Å": {"N": [1.98, 2.03, 2.07, 2.07]}, "guest_off_its_site_Å": 0.02, "largest_move_of_a_host_atom_Å": 0.16, "the_cell's_moment_μB": 0, "highest_filled_orbital": {"eV": 0.23, "percent_on_the_guest": 7}, "lowest_empty_orbital": {"eV": 6.59, "percent_on_the_guest": 2}}, "-3": {"nearest_atoms_Å": {"N": [1.97, 2.02, 2.07, 2.07]}, "guest_off_its_site_Å": 0.04, "largest_move_of_a_host_atom_Å": 0.25, "the_cell's_moment_μB": 0, "highest_filled_orbital": {"eV": 3.39, "percent_on_the_guest": 0}, "lowest_empty_orbital": {"eV": 6.64, "percent_on_the_guest": 2}}}}}, "structure": {"host": {"relaxed_in": "r²SCAN", "relaxed_by": "our DFT code", "cell": {"a": 9.766, "b": 6.092, "c": 7.183, "beta": 132.7}, "sites": [["Al", "2a", 0, 0, 0], ["Al", "2a", 0.0951, 0, 0.6771], ["Al", "2a", 0.5158, 0, 0.004], ["Al", "4b", 0.2637, 0.2519, 0.5113], ["Al", "4b", 0.3422, 0.2447, 0.1726], ["B", "2a", 0.5887, 0, 0.6741], ["N", "2a", 0.3234, 0, 0.0039], ["N", "2a", 0.4203, 0, 0.671], ["N", "2a", 0.7938, 0, 0.9766], ["N", "2a", 0.9055, 0, 0.6749], ["N", "4b", 0.0727, 0.2707, 0.5221], ["N", "4b", 0.1504, 0.2458, 0.1743]], "starting_structure": "an ordered model of a disordered alloy, made by putting other elements into a structure from the Materials Project or the Crystallography Open Database and relaxing it with the learned potential PET-OMat"}, "defect_in_r²SCAN": {"supercell_vectors_Å": [[9.766, 0.0, 0.005], [4.883, -9.137, 0.003], [-0.018, 0.0, -10.558]], "the_16_nearest_atoms_from_the_guest_by_charge_Å": {"+3": [["N", 0.94, -1.35, -0.84], ["N", -1.86, 0.24, 0.12], ["N", 1.12, 1.78, 0.25], ["N", 1.17, 1.15, 1.4], ["Al", 0.21, -2.78, 0.1], ["Al", -2.33, -1.31, -0.83], ["Al", 0.2, -1.29, -2.53], ["Al", -2.17, 1.81, -0.81], ["Al", -2.23, 0.28, 1.93], ["Al", 2.8, -1.29, -0.79], ["N", -1.67, -2.76, 0.12], ["N", -1.64, -1.26, -2.52], ["N", -1.43, -1.28, 2.76], ["Al", 2.83, 1.73, -0.71], ["N", 0.72, -2.65, 2.0], ["N", 3.4, 0.22, 0.08]], "+2": [["N", 0.9, -1.37, -0.89], ["N", -1.89, 0.21, 0.07], ["N", 1.01, 1.74, 0.12], ["N", 1.09, 1.07, 1.36], ["Al", 0.18, -2.79, 0.04], ["Al", -2.35, -1.32, -0.87], ["Al", 0.17, -1.3, -2.57], ["Al", -2.25, 0.27, 1.88], ["Al", -2.18, 1.79, -0.85], ["Al", 2.76, -1.29, -0.83], ["N", -1.7, -2.78, 0.07], ["Al", 2.74, 1.74, -0.72], ["N", -1.67, -1.28, -2.57], ["N", -1.46, -1.31, 2.72], ["Al", 2.84, 0.36, 1.77], ["N", 3.37, 0.21, 0.04]], "-1": [["N", 0.7, -1.58, -0.95], ["N", -2.01, -0.02, -0.01], ["N", 0.59, -0.15, 1.95], ["N", 0.52, 1.62, -1.14], ["Al", -2.36, 1.53, -0.91], ["Al", 2.38, 1.52, -0.94], ["Al", -2.41, 0.01, 1.77], ["Al", 0.02, -2.99, -0.03], ["Al", 0.02, -1.51, -2.63], ["B", -0.01, -1.49, 2.64], ["Al", 2.47, -0.02, 1.77], ["N", 3.04, 0.03, -0.01], ["Al", 0.03, 1.51, 2.64], ["Al", -2.49, -1.52, -0.94], ["B", -0.02, 1.55, -2.64], ["Al", 0.01, 3.08, -0.04]]}}}, "notes": {"on all the methods": ["Charges from +3 to −3 were calculated, in a supercell of 96 atoms whose images lie 9.8 Å apart. There, at one mean-value k-point, away from Γ, VASP relaxed 220 defect structures with PBEsol, and then, with r²SCAN, the best at each charge that the defect held. A relaxation stops, often at its first step in the second functional, once it is predicted to gain under 4 meV more in the first or 8 meV in the second (16 after its first step), and that gain is counted. One that runs out of steps may have up to 50 meV left. The size correction (after Kumagai and Oba) uses a static permittivity of 8.9 to 9.6 by axis. Of the structures in PBEsol, 68 began from random distortions on the reported site, at charges of +3, +2, +1, 0, −1, −2 and −3, and 18 of these came to no usable end. Where PBEsol left other forms near the best there, the lowest few were relaxed in r²SCAN too. Last, five in PBEsol began from the best structure of a nearby charge. That stage found no clearly lower state that is counted. Each of three sites of Al had its own search through the charges. The numbers here are for the site Al5, on which the defect costs least in r²SCAN, to within 0.05 eV, at a charge of +2. Of the five sites that Al has, only three were calculated.", "The levels on the other sites are only for information, and are from r²SCAN's energies in the first supercell, counted from HSE06's valence-band top. On Al4 it costs 0.24 eV more in mid-gap, and has (+3/+1) at 0.00 eV; (+1/0) unsettled at 0.67 eV; (0/−1) at 1.33 eV. On Al3 it costs 0.44 eV more in mid-gap, and has (+2/+1) at 0.06 eV; (+1/0) unsettled at 0.31 eV; (0/−1) at 1.25 eV, though not all of that is settled.", "This Zn has no valence electron left to give once the defect's charge is −1, so at +3 the further holes are on the host's atoms.", "Only the nearest neighbours are listed, so longer bonds may be left out.", "An element's sites are numbered in the order in which the structure lists them.", "Every value leaves out spin–orbit coupling, which in r²SCAN hardly changes the host's gap.", "The host was relaxed with its symmetry kept. On a coarser k-mesh that both codes took, VASP's gap with the supercell's PAW files differs from our DFT code's in HSE06 by −0.005 eV (−0.1%), and in DD-RSH-CAM by −0.019 eV (−0.3%).", "DD-RSH-CAM's share of exact exchange comes from the electronic permittivity in r²SCAN, and wasn't made self-consistent. Fitted to the screening in the random-phase approximation on r²SCAN's bands, its inverse range is 1.45 Å⁻¹.", "The search can still miss a lower structure. In 91 settled defects of a random sample, twelve further random starting structures at each charge that they held lowered the least energy at some Fermi level by over 0.1 eV in 11, in r²SCAN's first supercell. The median of those falls was 0.4 eV (17% of the gap), and the largest 1.9 eV. Counting unstable charges too, 27 of 424 states fell by over 0.1 eV. This record's values include no such further random structures.", "To scale any error here, 0.1 eV is 2% of this crystal's gap in HSE06. The tests and other runs of ours that the methods' notes cite mostly used earlier builds of the programs."], "on r²SCAN": ["Aligned by the mean electrostatic potential, HSE06's valence-band top lies 0.65 eV below r²SCAN's, and its conduction-band bottom 0.08 eV above r²SCAN's, whose gap is 4.35 eV with the supercell's settings. Unless it is said below, a deep level stays put while those edges move, so its depth changes by that edge's shift.", "With r²SCAN, VASP also relaxed the states that are stable or nearly so in a larger supercell, of 240 atoms whose images lie 14.4 Å apart, and corrected them likewise. That changed their energies by −0.02 eV at +3, +0.04 eV at +2, +0.08 eV at +1, −0.04 eV at 0, 0.00 eV at 0 with the hole trapped, −0.02 eV at −1, +0.21 eV at −2 and +0.08 eV at −3. The results include those changes, while the structures and the relaxation that follows a capture are the first cell's. Any other charge takes the change of the nearest one that was repeated without a trapped carrier. Counting from the valence-band top, the first cell alone gave (+3/+2) at 0.06 eV; (+2/−1) at 1.21 eV.", "The level (+2/−1) takes more than one electron at once, but there the charge +1 lies 0.10 eV higher and 0 lies 0.03 eV higher with its hole self-trapped (and its self-interaction taken out), so near that a negative U isn't shown.", "At a charge of −1, it has 4 N at 1.97 to 2.05 Å, where Al had 4 N at 1.85 to 1.93 Å. At a charge of +2, with one unpaired electron and 75% of the atoms' spin on two N, it has 4 N at 1.87 to 2.05 Å, where Al had 4 N at 1.85 to 1.93 Å, and lies 0.3 Å off the site, and 2 N atoms have moved 1.1 to 1.2 Å off their sites, and two N have formed a bond of 1.42 Å. At a charge of +3, it has 4 N at 1.84 to 2.16 Å, where Al had 4 N at 1.85 to 1.93 Å, and lies 0.3 Å off the site, and 2 N atoms have moved 1.2 to 1.3 Å off their sites, and two N have formed a bond of 1.31 Å.", "These energies put the crystal 135 meV per atom above its competing phases of other formulas, so it is taken as level with them, which narrows the chemical potentials' range or fixes them.", "The following capture's numbers are only for information, and aren't settled, since one of its two states is never stable. At a charge of 0 the defect can capture an electron from the conduction-band bottom, which frees 3.93 eV. The atoms then move, by 0.7 amu^½ Å in mass-weighted distance, and give 0.51 eV to phonons, so the emission peaks at 3.42 eV. Of that relaxation, 0.22 eV is the correction for the cell's size, mostly for the ions' polarisation beyond it. The motion and its forces are only those within the cell. By the forces that set off that motion, the phonons' mean energy is 86 meV, and so the Huang–Rhys factor is 5.9. That makes the band 0.49 eV wide at half its height in the cold, and 0.51 eV at 300 K. The two states' parabolas cross 5.7 eV up, which is the classical barrier to capture without light. Any error in HSE06's gap passes into these energies. This capture is at the level (0/−1), 1.16 eV above the valence-band top and 3.93 eV below the conduction-band bottom. That isn't among the levels above, since the state at a charge of 0 misses being stable by 0.03 eV where it comes nearest. In that state the hole traps itself. 36% of its orbital is on one N, with 20% on one Zn and 21% in all on two more N nearby. The first N's 3 bonds to Al, of 1.81 to 1.84 Å, lengthen by 0.05 Å, and its bond to Zn, of 1.97 Å, lengthens by 0.04 Å.", "That near the valence-band top, and at so high a charge, (+3/+2) may not lie in the gap at all, given the error of the correction for the cell's size.", "With the Fermi level at the valence-band top, the formation energy is 2.34 eV at a charge of 0. By these runs that charge is never stable.", "N₂ is taken as no richer than at 1000 K and 1 bar, and all else is at 0 K. With the Fermi level less than 0.06 eV above the valence-band top, or less than 1.58 eV below the conduction-band bottom, its energy is below zero, so it would form until it had pushed the Fermi level back. No growth is in equilibrium with so unstable a crystal. ", "The size correction reaches 1.6 eV in the first supercell, so the energy at a charge of −3 is less sure. The level (+3/+2) lies inside r²SCAN's own valence band, and would leave the gap if it moved with that edge to HSE06's. HSE06 often makes so wide a gap too narrow, by a few tenths of an eV or, in the widest, by over 2 eV, so levels may lie further from one edge or both than is given, and one just inside the true gap may be missed. The edges' error also passes into the formation energies of charged states, and of those with a shallow or localised carrier.", "The chemical potentials rest on energies at 0 K in r²SCAN, by our DFT code, of the elements, the host and any competing phases, each relaxed within its symmetry and searched for lower magnetic states in small cells. Those phases were picked from lists of known and predicted crystals by earlier calculations and learned potentials' estimates, so one may have been missed. Unmeasured cells that seem to be only the host with a little of the guest weren't counted."], "on HSE06": ["Our DFT code then relaxed the perfect cell and nine of the defect's structures in HSE06, on the same lattice. The perfect cell's atoms moved by up to 0.01 Å, which gained 0.01 eV, and the defect's structures were given the same moves beforehand. The valence-band top and the gap of 5.04 eV are HSE06's by our DFT code for the crystal's own cell, whose atoms were relaxed likewise, but on a k-mesh and with its symmetry kept. That narrowed the gap by 0.04 eV.", "At each structure's end our DFT code searched for a lower electronic state, with the net spin free. The atoms were held in that search, so it can miss a state that is lower only once they have moved. For the states that count it found none more than 0.03 eV lower.", "With r²SCAN, VASP also relaxed the states that are stable or nearly so in a larger supercell, of 240 atoms whose images lie 14.4 Å apart, and corrected them likewise. That changed their energies by −0.02 eV at +3, +0.04 eV at +2, +0.08 eV at +1, 0.00 eV at 0, −0.02 eV at −1, +0.21 eV at −2 and +0.08 eV at −3. HSE06 wasn't run in that cell, and its energies at those charges are given the same changes. Any other charge takes the change of the nearest one that was repeated without a trapped carrier. Where its own hole is spread and not trapped, that state takes the change of the one without it.", "As the Fermi level rises through the gap, the defect's charge goes from +3 to +2, then −1. (+3/+2) lies 0.01 eV above the valence-band top and 5.03 eV below the conduction-band bottom. (+2/−1) lies 1.17 eV above the valence-band top and 3.87 eV below the conduction-band bottom. It takes more than one electron at once (negative U), and there the charge +1 lies 0.05 eV higher and 0 lies 0.31 eV higher.", "Counting from the valence-band top, the study from r²SCAN's energies, in HSE06's gap of 5.08 eV on r²SCAN's structure, has (+3/+2) at 0.13 eV; (+2/−1) at 1.19 eV.", "At a charge of −1, it has 4 N at 1.98 to 2.06 Å, where Al had 4 N at 1.85 to 1.93 Å. At a charge of +2, with one unpaired electron and 70% of the atoms' spin on two N, it has 4 N at 1.87 to 2.05 Å, where Al had 4 N at 1.85 to 1.93 Å, and lies 0.3 Å off the site, and 2 N atoms have moved 1.2 Å off their sites, and two N have formed a bond of 1.41 Å. At a charge of +3, it has 4 N at 1.84 to 2.18 Å, where Al had 4 N at 1.85 to 1.93 Å, and lies 0.3 Å off the site, and 2 N atoms have moved 1.3 Å off their sites, and two N have formed a bond of 1.29 Å.", "The defect's own relaxation in HSE06 gained 0.06 eV at +3, 0.02 eV at +2, 0.01 eV at +1, 0.18 eV at 0, 0.01 eV at −1, 0.02 eV at −2 and 0.01 eV at −3.", "The following capture's numbers are only for information, and aren't settled, since one of its two states isn't counted as stable. At a charge of 0 the defect can capture an electron from the conduction-band bottom, which frees 4.18 eV. The atoms then move, by 1.8 amu^½ Å in mass-weighted distance, and give 0.92 eV to phonons, so the emission peaks at 3.26 eV. Of that relaxation, 0.22 eV is the correction for the cell's size, mostly for the ions' polarisation beyond it. The motion and its forces are only those within the cell. By the forces that set off that motion, the phonons' mean energy is 77 meV, and so the Huang–Rhys factor is 12. That makes the band 0.63 eV wide at half its height in the cold, and 0.66 eV at 300 K. The two states' parabolas cross 2.9 eV up, which is the classical barrier to capture without light. Any error in HSE06's gap passes into these energies. This capture is at the level (0/−1), 0.86 eV above the valence-band top and 4.18 eV below the conduction-band bottom. That isn't among the levels above, since the state at a charge of 0 misses being stable by 0.31 eV where it comes nearest. In that state, with one unpaired electron and 60% of the atoms' spin on one N, it has 3 N at 1.93 to 1.97 Å, where Al had 4 N at 1.85 to 1.93 Å (of which 1 N is now 2.36 Å away).", "That near the valence-band top, and at so high a charge, (+3/+2) may not lie in the gap at all, given the error of the correction for the cell's size.", "HSE06 often makes so wide a gap too narrow, by a few tenths of an eV or, in the widest, by over 2 eV, so levels may lie further from one edge or both than is given, and one just inside the true gap may be missed.", "The search can miss holes that are trapped on separate anions, and the hybrid was given a further start for them only where its notes say so, on one choice of atoms. So a state with several holes may lie lower than any here, by some tenths of an eV or more, which would move or add levels on the valence band's side."], "on DD-RSH-CAM": ["Our DFT code then relaxed the perfect cell and nine of the defect's structures in DD-RSH-CAM, on the same lattice. The perfect cell's atoms hardly moved. The valence-band top and the gap of 5.89 eV are DD-RSH-CAM's by our DFT code for the crystal's own cell, whose atoms were relaxed likewise, but on a k-mesh and with its symmetry kept. That hardly changed the gap. DD-RSH-CAM's share of exact exchange falls from 100% at short range to 23% at long range, which is the inverse of the crystal's electronic permittivity, and is half way between at 0.3 Å.", "At each structure's end our DFT code searched for a lower electronic state, with the net spin free. The atoms were held in that search, so it can miss a state that is lower only once they have moved. For the states that count it found none more than 0.03 eV lower.", "With r²SCAN, VASP also relaxed the states that are stable or nearly so in a larger supercell, of 240 atoms whose images lie 14.4 Å apart, and corrected them likewise. That changed their energies by −0.02 eV at +3, +0.04 eV at +2, +0.08 eV at +1, 0.00 eV at 0, −0.02 eV at −1, +0.21 eV at −2 and +0.08 eV at −3. DD-RSH-CAM wasn't run in that cell, and its energies at those charges are given the same changes. Any other charge takes the change of the nearest one that was repeated without a trapped carrier. Where its own hole is spread and not trapped, that state takes the change of the one without it.", "As the Fermi level rises through the gap, the defect's charge goes from +3 to +2, then −1, then −3. (+3/+2) lies 0.52 eV above the valence-band top and 5.38 eV below the conduction-band bottom. (+2/−1) lies 1.81 eV above the valence-band top and 4.09 eV below the conduction-band bottom. It takes more than one electron at once (negative U), and there the charge +1 lies 0.03 eV higher and 0 lies 0.31 eV higher. (−1/−3) lies 5.66 eV above the valence-band top and 0.24 eV below the conduction-band bottom. It takes more than one electron at once (negative U), and there the charge −2 lies 0.34 eV higher.", "Counting from the valence-band top, the study from r²SCAN's energies, in HSE06's gap of 5.1 eV, has (+3/+2) at 0.13 eV; (+2/−1) at 1.19 eV. That puts (+3/+2) 4.96 eV and (+2/−1) 3.90 eV below HSE06's conduction-band bottom.", "At a charge of −1, it has 4 N at 1.98 to 2.07 Å, where Al had 4 N at 1.85 to 1.93 Å. At a charge of −3, it has 4 N at 1.97 to 2.07 Å, where Al had 4 N at 1.85 to 1.93 Å. At a charge of +2, with one unpaired electron and 74% of the atoms' spin on two N, it has 4 N at 1.88 to 2.07 Å, where Al had 4 N at 1.85 to 1.93 Å, and lies 0.3 Å off the site, and 2 N atoms have moved 1.2 Å off their sites, and two N have formed a bond of 1.40 Å. At a charge of +3, it has 4 N at 1.84 to 2.20 Å, where Al had 4 N at 1.85 to 1.93 Å, and lies 0.3 Å off the site, and 2 N atoms have moved 1.3 Å off their sites, and two N have formed a bond of 1.27 Å.", "The defect's own relaxation in DD-RSH-CAM gained 0.11 eV at +3, 0.04 eV at +2, 0.03 eV at +1, 0.41 eV at 0, 0.02 eV at −1, 0.03 eV at −2 and 0.02 eV at −3.", "The following capture's numbers are only for information, and aren't settled, since one of its two states isn't counted as stable. At a charge of 0 the defect can capture an electron from the conduction-band bottom, which frees 4.40 eV. The atoms then move, by 2.0 amu^½ Å in mass-weighted distance, and give 0.99 eV to phonons, so the emission peaks at 3.41 eV. Of that relaxation, 0.22 eV is the correction for the cell's size, mostly for the ions' polarisation beyond it. The motion and its forces are only those within the cell. By the forces that set off that motion, the phonons' mean energy is 76 meV, and so the Huang–Rhys factor is 13. That makes the band 0.65 eV wide at half its height in the cold, and 0.68 eV at 300 K. The two states' parabolas cross 2.9 eV up, which is the classical barrier to capture without light. Any error in DD-RSH-CAM's gap passes into these energies. This capture is at the level (0/−1), 1.49 eV above the valence-band top and 4.40 eV below the conduction-band bottom. That isn't among the levels above, since the state at a charge of 0 misses being stable by 0.31 eV where it comes nearest. In that state, with one unpaired electron and 66% of the atoms' spin on one N, it has 3 N at 1.93 to 1.97 Å, where Al had 4 N at 1.85 to 1.93 Å (of which 1 N is now 2.41 Å away).", "That near the conduction-band bottom, and at so high a charge, (−1/−3) may not lie in the gap at all, given the error of the correction for the cell's size.", "In the study in r²SCAN, the last electron at a charge of −3 is bound hardly more deeply, if at all, than one that traps itself in the perfect crystal, which gains perhaps 0.32 eV with its self-interaction avoided. So it may belong or pass to the host, and that charge may not be stable.", "The search can miss holes that are trapped on separate anions, and the hybrid was given a further start for them only where its notes say so, on one choice of atoms. So a state with several holes may lie lower than any here, by some tenths of an eV or more, which would move or add levels on the valence band's side."]}, "run_times": ["HSE06 single point, with a search for lower states, in our DFT code, 2 runs (96 atoms): 156 to 176 s each on 8 vCPUs (AMD EPYC, Intel Xeon).", "HSE06 relaxation, with a search for lower states, in our DFT code, 10 runs (96 atoms): 151 to 2,799 s each on 8 vCPUs (AMD EPYC, Intel Xeon).", "HSE06 band edges of the host in our DFT code (16 atoms): 18 s on 16 vCPUs (AMD EPYC).", "HSE06 relaxation of the host's own cell in our DFT code (16 atoms): 50 s on 8 vCPUs (AMD EPYC).", "HSE06 band edges of the host in our DFT code (16 atoms): 128 s on 8 vCPUs (Intel Xeon).", "DD-RSH-CAM single point, with a search for lower states, in our DFT code, 2 runs (96 atoms): 191 to 243 s each on 8 vCPUs (AMD EPYC, Intel Xeon).", "DD-RSH-CAM relaxation, with a search for lower states, in our DFT code, 10 runs (96 atoms): 151 to 1,733 s each on 8 vCPUs (AMD EPYC, Intel Xeon).", "DD-RSH-CAM band edges of the host in our DFT code (16 atoms): 27 s on 16 vCPUs (AMD EPYC).", "DD-RSH-CAM relaxation of the host's own cell in our DFT code (16 atoms): 93 s on 8 vCPUs (AMD EPYC).", "DD-RSH-CAM band edges of the host in our DFT code (16 atoms): 83 s on 8 vCPUs (AMD EPYC).", "HSE06 single point of a reference in our DFT code, 2 runs (1 to 2 atoms): 12 to 49 s each on 8 vCPUs (AMD EPYC).", "r²SCAN single point, with a search for lower states, in our DFT code, 4 runs (96 atoms): 30 to 132 s each on 8 vCPUs (AMD EPYC, Intel Xeon).", "r²SCAN single point of a reference in our DFT code, 2 runs (1 to 2 atoms): 3 to 8 s each on 8 vCPUs (AMD EPYC).", "G₀W₀ of the host in our DFT code (16 atoms): 20 s on 16 vCPUs (AMD EPYC).", "G₀W₀ of a doped supercell in our DFT code, 3 runs (96 atoms): 54 to 84 s each on 16 vCPUs (AMD EPYC)."]}